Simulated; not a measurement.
{"formula": "CaCu2P2", "space_group": "I4/mmm", "property": "Seebeck coefficient against doping and temperature", "of": {"carriers": "holes"}, "method": {"name": "Boltzmann equation at a constant relaxation time, on HSE06's bands with spin–orbit coupling, as our own script fitted them to its levels and r²SCAN's", "program": "The DFT code and BoltzTraP2 26.3.1", "known_error": "In our tests on five undoped semimetals at 300 K, it had the wrong sign in two, and missed the measured coefficients by 8 to 79 μV/K, while it gave another, Fe₂VAl, a false gap of about 1 eV. In later tests with the DFT code on ScAs and WSi₂, whose bands overlap by over 1 eV, it had the right signs, and missed their small coefficients by up to 7 μV/K. Our only test on a doped crystal whose bands overlap by over 0.1 eV in r²SCAN was Cu₃SbSe₄, which is really a semiconductor, and there it missed measured coefficients by up to 370 μV/K."}, "notes": ["Each mass is that of one parabolic band with as many holes and the same conductivity or Seebeck coefficient. Those are of the holes alone, and count the undoped crystal's own among them.", "The values without an axis are for grains of all orientations side by side.", "While one sign of carrier conducts, the coefficient depends on how the relaxation time changes with energy, and not on its length. The second set of values has scattering in proportion to the density of states, which in doped crystals missed measurements by more, nearly always falling short, and sometimes had the wrong sign. Among undoped semimetals it had the measured sign in CoSi, NbP, NbAs, TaAs and ScAs, but on r²SCAN's bands not in Fe₂VAl.", "Doping only moves the Fermi level in the static crystal's bands, which is crude at 10²¹ per cm³. Phonon drag and polarons are left out, and whether the crystal can be so doped or so heated isn't calculated."], "caution": "Some of these results are doubtful; see the notes after them.", "values": {"seebeck_coefficient_microvolt_per_K": null}, "structure": {"cell": {"a": 4.002, "c": 9.691}, "sites": [["Ca", "2a", 0, 0, 0], ["Cu", "4d", 0, 0.5, 0.25], ["P", "4e", 0, 0, 0.3812]], "relaxed_in": "r²SCAN", "starting_structure": "a calculated one from the Materials Project"}, "ground_state": {"method": "r²SCAN", "program": "dft", "energy_above_hull_meV_per_atom": 20, "magnetic_order": "none"}, "notes_on_the_results": {"notes": ["The fit to HSE06's levels misses by more than our check allows. So the figures are only a guide, and aren't counted as this crystal's values.", "The bands are r²SCAN's, corrected by a fit to HSE06's own levels at 100 k-points. Near the edges the fit misses a point that is left out of it by about 59 meV, on average.", "The bands have an overlap of 0.57 eV, against an overlap of 0.79 eV in r²SCAN with spin–orbit coupling. A narrow gap or an overlap can change much with the method, and these results with it.", "Within 0.3 eV of their top, the valence bands have maxima at a point near k = (0, 0, 0.92) (2 valleys) and at a point near k = (0.21, 0, 1) (4 valleys, 0.02 eV lower). Here k is in the reciprocal axes of the conventional cell. Near the valence band's top the fit misses one of HSE06's own levels by 99 meV, so a valley there may be only the fit's, and the holes' masses and coefficients may be well off. Near the conduction band's bottom the fit misses one of HSE06's own levels by 42 meV. Valleys with a barrier of under 15 meV between them count as one.", "BoltzTraP2 interpolated the bands from 809 k-points that symmetry leaves distinct, and misses further points in and around the overlap by about 4 meV.", "If the real crystal has a gap, even HSE06 may leave it too narrow or closed, since the structure was relaxed without one, which can move the bonds that set it.", "The undoped crystal's own electrons and holes change the coefficient by 10 μV/K or more up to 10²¹ per cm³ at 300 K, up to 10²¹ at 600 K and up to 10²¹ at 900 K, and the second set's often at heavier doping and lower temperature too. Those values, of which some even have their sign reversed, hang on the overlap, and on giving electrons and holes the same relaxation time.", "The undoped values hang on the overlap, and the coefficient above all on the assumption that electrons and holes have the same relaxation time. At 300, 600 and 900 K the two sets disagree even in its sign, so the bands alone don't settle it.", "The highest power factor is sought among the dopings of 10¹⁷ to 10²¹ per cm³ that give the coefficient the carriers' own sign, and leave the Fermi level within 0.5 eV of the overlap. At 300, 600 and 900 K it is still rising at one of those limits. At 300, 600 and 900 K its coefficient is under 100 μV/K in size, so the carriers' own conduction of heat would leave a poor thermoelectric."]}, "run_times": {"this_property": ["r²SCAN+SOC single point with band energies, 9 runs (5 atoms, 600 k-points): from 10 s (bands at 32 k-points) to 17 s (bands at 128 k-points) on 16 vCPUs (AMD EPYC), summing to 2.1 min.", "r²SCAN+SOC single point with band energies, 2 runs (5 atoms, 600 k-points): 15 s (bands at 8 k-points) and 16 s (bands at 12 k-points) on 4 vCPUs (AMD EPYC).", "Gaussian-process model of a hybrid's correction to the bands, 5 runs: 3 to 4 s each on 4 vCPUs (AMD EPYC), summing to 17 s.", "HSE06+SOC single point with band energies, 4 runs (5 atoms, 75 k-points, light settings): from 3.8 min to 9.2 min (both of those: bands at 20 k-points) on 16 vCPUs, summing to 22 min.", "BoltzTraP2, band interpolation and Boltzmann transport (5 atoms, 5 bands, 809 irreducible k-points): 58 s on 4 vCPUs (AMD EPYC).", "BoltzTraP2, band interpolation and search for valleys (5 atoms, 5 bands, 809 irreducible k-points): 51 s on 4 vCPUs (AMD EPYC).", "Together these used 6.7 vCPU-hours."]}}